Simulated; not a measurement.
{"formula": "Rh2PdSn", "space_group": "P4/mmm", "property": "band gap", "method": {"name": "HSE06, without phonons or spin–orbit coupling", "program": "dft", "known_error": "In our tests HSE06 closed several narrow gaps, of up to 0.3 eV, and an optical one of 0.75 eV. A zero can also be false where the real crystal has a lower symmetry."}, "values": {"band_gap_eV": 0.0, "band_gap_with_spin_orbit_eV": null}, "structure": {"cell": {"a": 4.039, "c": 3.773}, "sites": [["Rh", "2e", 0, 0.5, 0.5], ["Pd", "1a", 0, 0, 0], ["Sn", "1c", 0.5, 0.5, 0]], "relaxed_in": "r²SCAN", "starting_structure": "a calculated one from the Alexandria database"}, "ground_state": {"method": "r²SCAN", "program": "dft", "energy_above_hull_meV_per_atom": 78, "band_gap_eV": 0.0, "band_gap_with_spin_orbit_eV": 0.0, "magnetic_order": "none"}, "notes_on_the_results": {"notes": ["HSE06 with spin–orbit coupling wasn't run, since so plain a metal would have no gap with it either."]}, "run_times": {"this_property": ["HSE06 single point with band energies (4 atoms, 250 k-points, bands at 10 k-points): 10 s on 16 vCPUs (Intel Xeon)."]}}